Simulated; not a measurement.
{"series": "A metal's adatom takes a ligand from the terrace and desorbs (the metal and its face: Re on Re(0001); the element that it takes: F; its other ligands, which are O atoms: 0; the atoms of that element on the cell's terrace: 9)", "what_changes": "the atoms of that element that it already has", "about": "These values are gathered from the members' own records, and the series may have further members that aren't given here. A pair of members is compared in the methods that have both. The methods disagree on it if two put it in opposite orders, each by more than any stated margin, and it's otherwise too close to tell if one is within that margin. Signs are counted likewise. A percentage is null where the mean size is within the margin. Agreement between methods doesn't show that they're right.", "quantities": [{"quantity": "the barrier to the ligand's uptake, from the lowest earlier minimum, in eV", "methods_and_checks": ["Plane-wave PAW DFT on slabs in the DFT code, with no zero-point terms. A learned potential proposed the structures, r²SCAN+rVV10 converged them, and any other method is a single point on those. This sort of step hasn't been checked against measurements. In a related check of 14 measured bonds of H, O, Cl and I atoms to metals, r²SCAN+rVV10 overbound by a mean 12% (28% in the four with a halogen), where RPBE erred by 5%. RPBE has no dispersion term, so can put a state that dispersion binds, as it does a large adsorbed molecule, far too high. The methods' agreement is therefore also counted without it. Each member's path starts from just one arrangement. So a difference of several tenths of an eV, or as much as a barrier itself, may only reflect the side from which the ligand comes, or a missed path."], "members": [{"member": "3", "note": "Its own record lists a doubt. It counts from a form of the surface 0.17 eV below the prepared one. The barrier counts from before a move of 1.0 Å to the path's start, whose own saddle wasn't located. Its path ends 0.30 eV above the lowest adsorbed product found. ", "rev-vdW-DF2": 0.38, "RPBE": 0.21}, {"member": "4", "note": "Its own record lists a doubt. The barrier counts from before a move of 1.4 Å to the path's start, whose own saddle wasn't located. ", "r²SCAN+rVV10": 0.72, "rev-vdW-DF2": 0.54, "RPBE": 0.51}, {"member": "5", "note": "Its own record lists a doubt. In its adsorbed product the adatom has lifted clear of the terrace, so that product isn't like one in which it stays. Its path ends 0.44 eV above the lowest adsorbed product found.", "r²SCAN+rVV10": 1.18, "rev-vdW-DF2": 1.27, "RPBE": 1.57}]}, {"quantity": "the reaction energy of the ligand's uptake, to the lowest adsorbed product found, in eV", "methods_and_checks": ["Plane-wave PAW DFT on slabs in the DFT code, with no zero-point terms. A learned potential proposed the structures, r²SCAN+rVV10 converged them, and any other method is a single point on those. This sort of step hasn't been checked against measurements. In a related check of 14 measured bonds of H, O, Cl and I atoms to metals, r²SCAN+rVV10 overbound by a mean 12% (28% in the four with a halogen), where RPBE erred by 5%. RPBE has no dispersion term, so can put a state that dispersion binds, as it does a large adsorbed molecule, far too high. The methods' agreement is therefore also counted without it."], "members": [{"member": "3", "note": "Its own record lists a doubt. It counts from a form of the surface 0.17 eV below the prepared one. r²SCAN+rVV10 chose that product, and in rev-vdW-DF2 and RPBE the path's end is lower.", "r²SCAN+rVV10": -0.26}, {"member": "4", "note": "Its own record lists a doubt.", "r²SCAN+rVV10": 0.18, "rev-vdW-DF2": 0.07, "RPBE": 0.05}, {"member": "5", "note": "Its own record lists a doubt. In its adsorbed product the adatom has lifted clear of the terrace, so that product isn't like one in which it stays.", "rev-vdW-DF2": 0.78, "RPBE": 0.25}]}, {"quantity": "the desorption energy of the lowest adsorbed product found, in eV", "methods_and_checks": ["Plane-wave PAW DFT on slabs in the DFT code, with no zero-point terms. A learned potential proposed the structures, r²SCAN+rVV10 converged them, and any other method is a single point on those. This sort of step hasn't been checked against measurements. In a related check of 14 measured bonds of H, O, Cl and I atoms to metals, r²SCAN+rVV10 overbound by a mean 12% (28% in the four with a halogen), where RPBE erred by 5%. RPBE has no dispersion term, so can put a state that dispersion binds, as it does a large adsorbed molecule, far too high. The methods' agreement is therefore also counted without it."], "members": [{"member": "3", "note": "Its own record lists a doubt. r²SCAN+rVV10 chose that product, and in rev-vdW-DF2 and RPBE the path's end is lower.", "r²SCAN+rVV10": 3.66}, {"member": "4", "note": "Its own record lists a doubt.", "r²SCAN+rVV10": 3.1, "rev-vdW-DF2": 2.98, "RPBE": 1.49}, {"member": "5", "note": "Its own record lists a doubt. In its adsorbed product the adatom has lifted clear of the terrace, so that product isn't like one in which it stays.", "r²SCAN+rVV10": 2.16, "rev-vdW-DF2": 1.61, "RPBE": 0.53}]}, {"quantity": "the reaction energy, to the product in the gas, in eV", "methods_and_checks": ["Plane-wave PAW DFT on slabs in the DFT code, with no zero-point terms. A learned potential proposed the structures, r²SCAN+rVV10 converged them, and any other method is a single point on those. This sort of step hasn't been checked against measurements. In a related check of 14 measured bonds of H, O, Cl and I atoms to metals, r²SCAN+rVV10 overbound by a mean 12% (28% in the four with a halogen), where RPBE erred by 5%. RPBE has no dispersion term, so can put a state that dispersion binds, as it does a large adsorbed molecule, far too high. The methods' agreement is therefore also counted without it."], "members": [{"member": "3", "note": "Its own record lists a doubt. It counts from a form of the surface 0.17 eV below the prepared one.", "r²SCAN+rVV10": 3.39, "rev-vdW-DF2": 3.53, "RPBE": 2.17}, {"member": "4", "note": "Its own record lists a doubt.", "r²SCAN+rVV10": 3.28, "rev-vdW-DF2": 3.06, "RPBE": 1.54}, {"member": "5", "note": "Its own record lists a doubt. In its adsorbed product the adatom has lifted clear of the terrace, so that product isn't like one in which it stays.", "r²SCAN+rVV10": 2.83, "rev-vdW-DF2": 2.39, "RPBE": 0.78}], "agreement": {"margin": 0.03, "all methods but RPBE": {"on_each_member's_sign": {"agree": 3, "disagree": 0}, "on_each_pair's_order": {"agree": 3, "disagree": 0}}, "all methods": {"on_each_member's_sign": {"agree": 3, "disagree": 0}, "on_each_pair's_order": {"agree": 3, "disagree": 0}}, "rev-vdW-DF2 against r²SCAN+rVV10": {"on_each_member's_sign": {"agree": 3, "disagree": 0}, "on_each_pair's_order": {"agree": 3, "disagree": 0}, "mean_difference": -0.173, "mean_absolute_difference_as_percent_of_the_mean_size": 8.4, "mean_absolute_difference_in_changes_between_members_as_percent_of_their_mean_size": 103.6}, "RPBE against r²SCAN+rVV10": {"on_each_member's_sign": {"agree": 3, "disagree": 0}, "on_each_pair's_order": {"agree": 3, "disagree": 0}, "mean_difference": -1.67, "mean_absolute_difference_as_percent_of_the_mean_size": 52.7, "mean_absolute_difference_in_changes_between_members_as_percent_of_their_mean_size": 148.2}}}]}